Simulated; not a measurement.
{"formula": "PaGe3", "space_group": "Pm-3m", "property": "plasma frequency and Fermi velocity", "method": {"name": "r²SCAN", "program": "The DFT code and BoltzTraP2 26.3.1", "known_error": "In our tests on 28 metals, its plasma frequencies missed the measured ones by 13% in the median and were mostly too high, most of all in the magnets Fe and FeSn, at 1.7 and 2.6 times the measured."}, "notes": ["BoltzTraP2 interpolated the bands from 1496 irreducible k-points. The sums over the Fermi surface are at 300 K, without spin–orbit coupling. The plasma frequency is Drude's, unscreened. All electrons are taken to have one mean free path λ, which isn't calculated. Correlations that make electrons heavier are left out.", "In reality an actinide's 5f bands are much changed by spin–orbit coupling and by correlation, which are left out, so these figures are only a rough guide wherever those bands reach the Fermi level.", "The remaining notes are on the crystal's structure and ground state.", "Few compounds of Pa have been made, so a missing competing phase is likelier than usual.", "DFT can miss strong correlation in the 5f bands of protactinium, so the real states at the Fermi level may be quite different."], "values": {"plasma_frequency_eV": 6.94, "rms_fermi_velocity_1e5_m_per_s": 7.6, "resistivity_times_mean_free_path_1e-16_ohm_m2": 8.23}, "structure": {"cell": {"a": 4.254}, "sites": [["Pa", "1a", 0, 0, 0], ["Ge", "3c", 0, 0.5, 0.5]], "relaxed_in": "r²SCAN", "starting_structure": "a calculated one from the Materials Project"}, "ground_state": {"method": "r²SCAN", "program": "dft", "energy_above_hull_meV_per_atom": 0, "magnetic_order": "none"}, "notes_on_the_results": {"notes": ["On their own k-mesh, these sums have 0.61 states per eV and atom at the Fermi level."]}, "run_times": {"this_property": ["r²SCAN single point with band energies, 8 runs (4 atoms, 9×9×9 k-mesh): from 3 s (bands at 56 k-points) to 8 s (bands at 320 k-points) on 4 vCPUs (AMD EPYC), summing to 44 s.", "r²SCAN single point with band energies (4 atoms, 9×9×9 k-mesh, bands at 1,496 k-points): 9 s on 16 vCPUs (Intel Xeon).", "BoltzTraP2, band interpolation and Boltzmann transport, 5 runs (4 atoms, 3 bands): from 11 s (56 irreducible k-points) to 41 s (1,496 irreducible k-points) on 4 vCPUs (AMD EPYC), summing to 97 s.", "Together these used 12 vCPU-minutes."]}}